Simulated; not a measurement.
{"formula": "C12H10CdN2O8", "space_group": "P2/c", "property": "orbital make-up of the electronic states", "method": {"name": "r²SCAN+rVV10, with Löwdin's projections of the states", "program": "our DFT code", "known_error": "In our tests on 61 crystals, our DFT code and VASP agreed within 0.05 eV on a centre and 1 point on a share nine times in ten, but another choice of orbitals often changes a share by 10 to 60% of itself, and typically moves a centre by 0.1 eV, or by 0.3 for an early metal's d and 0.7 for a metal's p."}, "notes": ["Our DFT code projects the states on free atoms' orbitals, made orthogonal by Löwdin's method, and our own script averages over energy, so counts and shares are approximate.", "A shell's centre is the mean energy of the middle 80% of its filled states, over all its element's atoms, and its marks are the means around their 10% and 90% points. Its count includes its share of the bonds, so a formally empty shell has one too.", "What a shell has below the lowest energy that is counted, as in the 2s bands of N, O and F, is left out, so its count can be short.", "In our tests against measurement (in arXiv:1505.05245 and arXiv:2007.11150), r²SCAN put the d states of Zn and Cd 1.6 to 3.2 eV too high.", "Energies are from the valence-band top, and states are counted down to −12 eV, or −17 for Cd 4d. A shell may have gaps between its marks, so its centre is a mean and needn't be a level. Weight in a distant band can pull a mark far out, and the centre too.", "The shares of the highest filled and the lowest empty state are means over any states that are degenerate with them. Those within 0.3 eV can differ, since a flatter band nearby can outweigh that state.", "The rest of the states lies in shells that aren't named, such as most elements' outer s, or in no orbital, as between the atoms. Most metals' empty p shells aren't projected on, so their neighbours' counts and shares take in part of that weight.", "The remaining notes are on the crystal's structure and ground state.", "The gap in r²SCAN+rVV10 is typically 20 to 30% too narrow, by our tests."], "structure": {"cell": {"a": 8.299, "b": 7.274, "c": 10.585, "beta": 93.49}, "sites": [["N", "4g", 0.3508, 0.131, 0.1302], ["H", "4g", 0.0816, 0.2535, 0.5337], ["H", "4g", 0.1197, 0.1005, 0.6403], ["H", "4g", 0.2014, 0.071, 0.9725], ["H", "4g", 0.3559, 0.3565, 0.5916], ["H", "4g", 0.3853, 0.2082, 0.8222], ["Cd", "2e", 0, 0.5786, 0.25], ["C", "4g", 0.2555, 0.3874, 0.3465], ["C", "4g", 0.3155, 0.1327, 0.0033], ["C", "4g", 0.4042, 0.2921, 0.3996], ["C", "4g", 0.4191, 0.2116, 0.9226], ["C", "4g", 0.4377, 0.2908, 0.5297], ["C", "4g", 0.488, 0.2137, 0.1806], ["O", "4g", 0.0405, 0.1951, 0.6095], ["O", "4g", 0.1315, 0.388, 0.41], ["O", "4g", 0.253, 0.0512, 0.2042], ["O", "4g", 0.2604, 0.4717, 0.2428]], "relaxed_in": "r²SCAN+rVV10", "starting_structure": "a measured one from the Crystallography Open Database"}, "values": {"filled_shells": {"N 2p": {"electrons_per_atom": 2.2, "centre_eV": -6.59, "lower_mark_eV": -8.9, "upper_mark_eV": -3.0}, "H 1s": {"electrons_per_atom": 0.5, "centre_eV": -6.44, "lower_mark_eV": -9.4, "upper_mark_eV": -4.0}, "Cd 4d": {"electrons_per_atom": 10.0, "centre_eV": -6.55, "lower_mark_eV": -7.2, "upper_mark_eV": -4.7}, "C 2p": {"electrons_per_atom": 2.5, "centre_eV": -5.25, "lower_mark_eV": -9.4, "upper_mark_eV": -1.3}, "O 2p": {"electrons_per_atom": 4.8, "centre_eV": -3.43, "lower_mark_eV": -7.6, "upper_mark_eV": -0.8}}, "shares_within_0.3_eV_of_the_valence_band_top_percent": {"O 2p": 56, "C 2p": 36, "N 2p": 7, "the rest": 1}, "shares_within_0.3_eV_of_the_conduction_band_bottom_percent": {"C 2p": 74, "O 2p": 11, "N 2p": 9, "the rest": 5}, "shares_of_the_highest_filled_state_percent": {"O 2p": 53, "C 2p": 35, "N 2p": 9, "the rest": 1}, "shares_of_the_lowest_empty_state_percent": {"C 2p": 78, "O 2p": 11, "N 2p": 5, "the rest": 5}}, "ground_state": {"method": "r²SCAN+rVV10", "program": "our DFT code", "energy_above_hull_meV_per_atom": 294, "magnetic_order": "none"}, "notes_on_the_results": {"notes": ["The remaining notes are on the crystal's structure and ground state.", "Its volume ends 6% smaller than in the measured structure from which it began. The calculation leaves out thermal and zero-point expansion."]}, "run_times": {"this_property": ["Our DFT code, r²SCAN+rVV10 single point with density of states (66 atoms, 36 k-points, 336-point k-mesh for the density of states): 2.0 min on 16 vCPUs (AMD EPYC)."]}}